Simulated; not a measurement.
{"formula": "KBaB5O9", "space_group": "P2_1/c", "property": "lattice thermal conductivity", "of": {"temperature_K": 300}, "method": {"name": "the phonons' Boltzmann equation with three-phonon, four-phonon and isotope scattering, and wave-like tunnelling between branches, on forces from r²SCAN", "program": "The DFT code, phono3py 4.13 and FourPhonon 1.3, with our own scripts for the force constants", "known_error": "In our test of r²SCAN near 300 K on 44 crystals that are bonded in three dimensions, it lay typically 13% above single crystals' measured values and 50% above polycrystals', and one in ten was off by a factor of 2."}, "notes": ["The crystal is taken as perfectly ordered, and any mixing of its elements on one kind of site, as in a solid solution, would usually lower the conductivity, and greatly if their masses differ widely.", "The conductivity is a mean over directions, for the perfect lattice as it is at 0 K, whether or not that survives to this temperature.", "The force constants were fitted to the forces in 70 randomly displaced supercells, with Born charges found by perturbation theory with r²SCAN.", "The strongest bonds set the cubic forces' share, which says little of a loosely held atom.", "The carriers' medians are weighted by the heat that each mode carries, and that of the free path needn't be the product of the other two. These medians follow whichever modes still carry the heat, so more scattering can raise them.", "The carriers' speed along a direction is only its part that way, and the figures that name no direction are of the mean.", "Branches are counted from the lowest at each wavevector.", "The phonons' mesh has 75 wavevectors, and a listed mode's share of the heat is that of all its equivalent wavevectors together. The modes nearest Γ also stand for the longer waves that the mesh misses, so their shares, and those of the lowest frequencies, depend on the mesh. The four-phonon rates are sampled at random, so the lifetime and share of a mode that is scattered mostly that way can be far off.", "Tunnelling between branches is in the conductivity, and is left out of the shares of the heat and of the medians.", "Wavevectors q are in the reciprocal axes of the conventional cell.", "The remaining notes are on the crystal's structure and ground state.", "The gap in r²SCAN is typically 20 to 30% too narrow, by our tests."], "caution": "Some of these results are doubtful; see the notes after them.", "values": {"conductivity_W_per_m_K": 1.5, "conductivity_by_axis_W_per_m_K": {"a": 2.2, "b": 1.6, "c": 0.85}, "isotopically_pure_conductivity_W_per_m_K": 1.6, "conductivity_in_100_nm_grains_W_per_m_K": 1.4, "conductivity_by_axis_within_one_100_nm_grain_W_per_m_K": {"a": 2.0, "b": 1.3, "c": 0.76}, "frequency_below_which_heat_is_carried_in_100_nm_grains_cm-1": {"50%": 62, "90%": 581}, "percent_of_heat_by_the_lowest_three_branches_in_100_nm_grains": 47, "lattice_thermal_diffusivity_mm2_per_s": 0.83, "isochoric_heat_capacity_MJ_per_m3_K": 1.86, "heat_carriers": {"median_free_path_nm": 11, "median_speed_km_per_s": 2.1, "median_lifetime_ps": 5.1, "percent_of_heat_capacity_that_carries_half_the_heat": 1.2}, "heat_carriers_along_the_best_direction": {"median_speed_km_per_s": 1.9, "median_lifetime_ps": 4.4, "percent_of_heat_capacity_that_carries_half_the_heat": 1.2}, "heat_carriers_along_the_worst_direction": {"median_speed_km_per_s": 1.5, "median_lifetime_ps": 6.8, "percent_of_heat_capacity_that_carries_half_the_heat": 0.27}, "frequency_below_which_heat_is_carried_cm-1": {"50%": 52, "90%": 558}, "percent_of_heat_by_frequency_cm-1": {"0 to 100": 74, "100 to 200": 5, "200 to 300": 5, "300 to 400": 2, "400 to 500": 4, "500 to 600": 4, "600 to 700": 3, "over 700": 3}, "percent_of_heat_by_branch": {"1": 18, "2": 18, "3": 17, "4": 4, "5": 3, "6": 3, "7 to 192": 38}, "modes_that_carry_the_most_heat": [{"branch": 2, "at": "q = (0, 1/5, 0)", "equivalent_wavevectors": 2, "frequency_cm-1": 23, "speed_km_per_s": 2.8, "lifetime_ps": 30, "percent_of_heat": 4.5}, {"branch": 3, "at": "q = (0, 1/5, 0)", "equivalent_wavevectors": 2, "frequency_cm-1": 36, "speed_km_per_s": 4.0, "lifetime_ps": 14, "percent_of_heat": 4.4}, {"branch": 3, "at": "q = (0, 0, 1/3)", "equivalent_wavevectors": 2, "frequency_cm-1": 27, "speed_km_per_s": 3.6, "lifetime_ps": 14, "percent_of_heat": 3.7}, {"branch": 1, "at": "q = (1/5, 0, 0)", "equivalent_wavevectors": 2, "frequency_cm-1": 28, "speed_km_per_s": 2.7, "lifetime_ps": 17, "percent_of_heat": 3.1}, {"branch": 1, "at": "q = (1/5, 1/5, 0)", "equivalent_wavevectors": 4, "frequency_cm-1": 36, "speed_km_per_s": 3.0, "lifetime_ps": 7.1, "percent_of_heat": 2.5}, {"branch": 2, "at": "q = (1/5, 0, 0)", "equivalent_wavevectors": 2, "frequency_cm-1": 31, "speed_km_per_s": 2.8, "lifetime_ps": 12, "percent_of_heat": 2.5}, {"branch": 1, "at": "q = (0, 1/5, 1/3)", "equivalent_wavevectors": 4, "frequency_cm-1": 26, "speed_km_per_s": 2.4, "lifetime_ps": 12, "percent_of_heat": 2.4}, {"branch": 3, "at": "q = (0, 1/5, 1/3)", "equivalent_wavevectors": 4, "frequency_cm-1": 38, "speed_km_per_s": 2.8, "lifetime_ps": 8.4, "percent_of_heat": 2.2}], "heat_capacity_weighted_anharmonic_linewidth_percent_of_frequency": 2.7, "cubic_forces_at_classical_thermal_displacements_percent_of_harmonic": 13, "four_phonon_percent_of_heat_carrying_phonons_scattering": 21, "tunnelling_percent_of_conductivity": 22}, "structure": {"cell": {"a": 6.73, "b": 8.36, "c": 14.311, "beta": 92.75}, "sites": [["K", "4e", 0.0136, 0.1425, 0.4024], ["Ba", "4e", 0.4272, 0.5322, 0.7267], ["B", "4e", 0.0388, 0.2085, 0.6796], ["B", "4e", 0.104, 0.5191, 0.3085], ["B", "4e", 0.2956, 0.7276, 0.3977], ["B", "4e", 0.3417, 0.1919, 0.571], ["B", "4e", 0.433, 0.691, 0.0578], ["O", "4e", 0.0576, 0.1178, 0.2064], ["O", "4e", 0.1266, 0.1218, 0.7618], ["O", "4e", 0.1516, 0.1733, 0.5959], ["O", "4e", 0.1666, 0.6665, 0.8413], ["O", "4e", 0.2547, 0.5594, 0.3718], ["O", "4e", 0.2847, 0.7499, 0.4975], ["O", "4e", 0.3801, 0.1586, 0.4792], ["O", "4e", 0.4065, 0.6711, 0.1487], ["O", "4e", 0.4924, 0.2432, 0.6315]], "relaxed_in": "r²SCAN", "starting_structure": "a calculated one from the Materials Project"}, "ground_state": {"method": "r²SCAN", "program": "dft", "energy_above_hull_meV_per_atom": 0, "magnetic_order": "none"}, "notes_on_the_results": {"notes": ["The conductivity would be 25% higher without four-phonon scattering, and unchanged in the relaxation-time approximation.", "Our own correction for the longest sound waves, which phono3py's mesh samples poorly, gives 13% of the conductivity.", "The grains' walls are taken to scatter every phonon. The conductivity in grains includes 0.35 W/(m K) of tunnelling, which was calculated again with the walls' scattering added to the modes' widths. The values by axis within one grain include tunnelling.", "Tunnelling isn't calculated again for the mean values without four-phonon scattering and with one isotope of each element, but is held at 0.34 W/(m K).", "By the fitted force constants, the lowest optical mode at Γ is 38 cm⁻¹, moving the atoms mostly along b, with 62% of its kinetic energy on Ba and 26% on O; and the lowest mode of the waves that double the cell, at q = (0, 0, 1/2), is 19 cm⁻¹, moving the atoms mostly along b, with 43% of its kinetic energy on Ba, 37% on O and 12% on B. Under 40 cm⁻¹ the fit can be off by tens of cm⁻¹, and can hide a weak instability. A mode can be low because its atoms are heavy, so these shares needn't show which atom is held most loosely.", "A separate calculation of its harmonic spectrum, by frozen waves, found no imaginary mode at its own wavevectors."]}, "run_times": {"this_property": ["Drawing of randomly displaced supercells: 12 s on 4 vCPUs (AMD EPYC).", "r²SCAN single point, 74 runs: from 15 s (320 atoms, 1 k-point) to 91 s (192 atoms, 2×2×2 k-mesh) on 16 vCPUs, summing to 52 min.", "r²SCAN DFPT permittivity and Born charges with their ground state (64 atoms, 12 k-points, further k-points of its own for the field's response): 58 s on 16 vCPUs (Intel Xeon).", "phono3py and FourPhonon, phonon Boltzmann transport with three-phonon scattering and randomly sampled four-phonon processes, after a fit of force constants to given forces (64 atoms, 75 three-phonon q-points): 26 min on 32 vCPUs (AMD EPYC).", "Together these used 28 vCPU-hours."]}}